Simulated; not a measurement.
{"formula": "Fr2NaAcCl6", "space_group": "Fm-3m", "property": "spin–orbit splittings at the band edges", "method": {"name": "r²SCAN with spin–orbit coupling", "program": "dft", "known_error": "In our tests on 11 semiconductors with no atom heavier than tellurium, r²SCAN's split-off energies were typically 5% under the measured ones (in Carrier and Wei, arXiv:cond-mat/0403409), while its gaps are usually too narrow, and its spin splittings have had only one test against measurement (Sakano et al., arXiv:1205.3005)."}, "notes": ["The bands, and so the gap, were made self-consistent with spin–orbit coupling, with no atom moved.", "The crystal has an inversion, which with time reversal keeps every level twofold, so no band's spins are split.", "The remaining notes are on the crystal's structure and ground state.", "Nearly all the compounds of Fr from which the hull is built are copies of like elements' compounds, so a missing competing phase is likelier than usual.", "The gap of a halide in r²SCAN+rVV10 is typically 25 to 35% too narrow, by our tests."], "values": {"r²SCAN_gap_without_the_coupling_eV": 5.68, "r²SCAN_gap_with_the_coupling_eV": 5.66, "valence_top_at": "Γ", "conduction_bottom_at": "Γ", "valence_spin_splitting_meV": 0, "valence_spin_splitting_coefficient_α_eV_Å": 0, "conduction_spin_splitting_meV": 0, "conduction_spin_splitting_coefficient_α_eV_Å": 0}, "structure": {"cell": {"a": 11.099}, "sites": [["Fr", "8c", 0.25, 0.25, 0.25], ["Na", "4a", 0, 0, 0], ["Ac", "4b", 0.5, 0.5, 0.5], ["Cl", "24e", 0.2439, 0, 0]], "relaxed_in": "r²SCAN+rVV10", "starting_structure": "a guess, made by putting other elements into another crystal's structure, with its cell estimated from like compounds, by learned potentials and a fit to DFT's volumes"}, "ground_state": {"method": "r²SCAN+rVV10", "program": "dft", "energy_above_hull_meV_per_atom": 28, "magnetic_order": "none"}, "notes_on_the_results": {"notes": ["Without the coupling, the valence edge at Γ is a threefold level. With it, the second pair of levels there lies under 1 meV lower than the first, and the third 62 meV lower. The closest fit to one threefold level has a split-off energy of 62 meV. That doesn't count as a value, since without the coupling another level lies only 202 meV beyond it, and may be among those pairs.", "Without the coupling, the conduction edge isn't a threefold level that lies clear of the other bands, so it gets no split-off energy."]}, "run_times": {"this_property": ["r²SCAN single point, 2 runs (10 atoms): 7 s (3×3×3 k-mesh) and 15 s (5×5×5 k-mesh) on 4 vCPUs (Intel Xeon).", "r²SCAN single point with band energies, 2 runs (10 atoms, 3×3×3 k-mesh): 10 s (bands at 2 k-points) and 14 s (bands at 20 k-points) on 4 vCPUs (Intel Xeon).", "r²SCAN+SOC single point with band energies (10 atoms, 3×3×3 k-mesh, with a search for the band edges over many further k-points): 55 s on 16 vCPUs (Intel Xeon).", "Together these used 18 vCPU-minutes."]}}